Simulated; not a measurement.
{"formula": "Fr2PtO2", "space_group": "I4/mmm", "property": "refractive index and optical absorption", "method": {"name": "r²SCAN+rVV10 by independent particles, moved to HSE06's gap, without excitons, local fields, phonons or spin–orbit coupling", "program": "dft", "known_error": "We have no test on magnets, and in our tests on 54 other crystals with direct gaps over 1.2 eV, it missed the refractive index measured below the gap by 3% on average."}, "notes": ["In a magnet one shift for all transitions is crude, and those within an ion's own shell, which colour many such crystals, are missing. If p, d or f levels of Pt form a band edge, spin–orbit coupling mixes them, which can brighten a weak or forbidden transition, though not one that parity forbids, and can shrink the spread between polarisations.", "Spin–orbit coupling, which is left out, may change the gap and this spectrum.", "The onsets share the error of HSE06's gap. In our one test on a magnet of a 4d or 5d metal HSE06's gap was about 2 eV wider than the measured one, and in 44 magnetic insulators of 3d metals it missed by 0.7 eV on average.", "The remaining notes are on the crystal's structure and ground state.", "Nearly all the compounds of Fr from which the hull is built are copies of like elements' compounds, so a missing competing phase is likelier than usual.", "Without a U, the gap in r²SCAN+rVV10 of a compound with moments on an open d shell can be several times too narrow.", "With spin–orbit coupling a gap in r²SCAN+rVV10 is usually too narrow, so it needn't be nearer the real one than the gap without.", "The magnetic orders were compared without spin–orbit coupling, which is strong on Pt, and can change which is lowest.", "r²SCAN+rVV10 can choose the wrong magnetic order, or give one to a crystal that really has none."], "caution": "Some of these results are doubtful; see the notes after them.", "structure": {"cell": {"a": 4.505, "c": 14.019}, "sites": [["Fr", "4e", 0, 0, 0.3524], ["Pt", "2a", 0, 0, 0], ["O", "4e", 0, 0, 0.1314]], "relaxed_in": "r²SCAN+rVV10", "starting_structure": "a guess, made by putting other elements into another crystal's structure, with its cell estimated from like compounds, by learned potentials and a fit to DFT's volumes"}, "values": {"refractive_index_at_long_wavelengths": 1.97, "electronic_permittivity": 3.87, "refractive_index_at_589_nm": 2.04, "refractive_index_at_589_nm_by_polarisation": {"across c": 1.9, "along c": 2.3}, "birefringence_at_long_wavelengths": 0.331, "birefringence_at_589_nm": 0.4, "abbe_number": 15, "onset_of_direct_absorption_at_1_per_μm_eV": 2.94, "onset_above_band_gap_eV": 0.02, "onset_of_direct_absorption_at_10_per_μm_eV": 2.98, "direct_absorption_at_589_nm_per_μm": 0, "efficiency_of_an_ideal_solar_cell_0.5_μm_thick_by_direct_absorption_percent": 2.0}, "ground_state": {"method": "r²SCAN+rVV10", "program": "dft", "energy_above_hull_meV_per_atom": 0, "magnetic_order": "antiferromagnetic"}, "notes_on_the_results": {"notes": ["Every transition is moved up by 1.34 eV, which makes the least direct gap 2.94 eV, as in HSE06. The band gap in HSE06 is 2.92 eV, and without phonons nothing is absorbed between the two.", "The transition across r²SCAN+rVV10's least direct gap is weak: its Kane energy 2|p|²/m is 0.01 eV, as a mean over polarisations (0.02 across c and 0.00 along c). The first transition at that point whose mean Kane energy is 1 eV or more lies 1.74 eV higher. But absorption is strong just above that gap, so the transition across the least direct gap doesn't describe the edge.", "Some polarisation reaches 1 per μm at 2.94 eV, and each has done so by 4.00 eV. But they don't all reach it at once until 5.01 eV. By axis, it is first reached at 2.94 eV across c and 4.00 eV along c.", "Up to 10 eV, the mean ε₂, smoothed by 0.1 eV, has peaks of 11 at 4.6 eV and 4.8 at 6.1 eV.", "Sunlight (AM1.5G) offers 2.3 mA/cm² above the band gap of 2.92 eV, of which a film 500 nm thick on a mirror, with no reflection at its front, absorbs 0.8. With only the radiative loss of a perfect absorber with that gap, a film's efficiency would be 2.0%.", "The order of its spins splits polarisations that the given structure makes alike, so the spread of the onsets is unsure, and the birefringence may owe something to that order."]}, "run_times": {"this_property": ["HSE06 single point with band energies (10 atoms, 30 k-points, bands at 8 k-points, spin-polarised): 29 s on 32 vCPUs (Intel Xeon).", "r²SCAN+rVV10 single point with independent-particle optics, 2 runs (10 atoms, 144 k-points, spin-polarised): 51 s (1 k-point for the optics, 29 empty bands) and 14 min (61 empty bands, k·p interpolation between the k-points) on 16 vCPUs (Intel Xeon).", "Together these used 4.1 vCPU-hours."]}}